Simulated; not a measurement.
{"series": "The ions of SiMeₙ(OMe)2, in the gas", "what_changes": "the number of Me ligands, n", "about": "These values are gathered from the members' own records, and the series may have further members that aren't given here. A pair of members is compared in the methods that have both. The methods disagree on it if two put it in opposite orders, each by more than any stated margin, and it's otherwise too close to tell if one is within that margin. Signs are counted likewise. A percentage is null where the mean size is within the margin. Agreement between methods doesn't show that they're right.", "quantities": [{"quantity": "the vertical ionisation energy, in eV", "methods_and_checks": ["Single points in PySCF, in a triple-zeta basis with diffuse functions (quadruple zeta for CCSD(T)), on ωB97X-D3(BJ) structures, with a shared spin–orbit shift and, unless the value is vertical, zero-point energy. A member may never have been made. The check that follows covers only the members that are marked as within it. On 58 measured vertical ionisation energies of main-group molecules (all closed-shell, and mostly halides, hydrides and organics), ωB97M-V is off by a mean of 0.14 eV (1.3%), which passes the limit of 3% that was set beforehand, as do its trends."], "members": [{"member": "Si(OMe)2", "ωB97M-V": 9.24, "PBE0-D3(BJ)": 9.05, "r²SCAN-D4": 8.9, "B2GP-PLYP-D3(BJ)": 9.09, "CCSD(T)": 9.25}, {"member": "SiMe(OMe)2", "ωB97M-V": 7.27, "PBE0-D3(BJ)": 7.44, "r²SCAN-D4": 7.42, "B2GP-PLYP-D3(BJ)": 7.35, "CCSD(T)": 7.39}, {"member": "SiMe2(OMe)2", "ωB97M-V": 10.06, "PBE0-D3(BJ)": 9.65, "r²SCAN-D4": 9.31, "B2GP-PLYP-D3(BJ)": 9.98, "CCSD(T)": 10.29}], "agreement": {"margin": 0.05, "all methods": {"on_each_member's_sign": {"agree": 3, "disagree": 0}, "on_each_pair's_order": {"agree": 3, "disagree": 0}}, "PBE0-D3(BJ) against ωB97M-V": {"on_each_member's_sign": {"agree": 3, "disagree": 0}, "on_each_pair's_order": {"agree": 3, "disagree": 0}, "mean_difference": -0.143, "mean_absolute_difference_as_percent_of_the_mean_size": 2.9, "mean_absolute_difference_in_changes_between_members_as_percent_of_their_mean_size": 20.8}, "r²SCAN-D4 against ωB97M-V": {"on_each_member's_sign": {"agree": 3, "disagree": 0}, "on_each_pair's_order": {"agree": 3, "disagree": 0}, "mean_difference": -0.313, "mean_absolute_difference_as_percent_of_the_mean_size": 4.7, "mean_absolute_difference_in_changes_between_members_as_percent_of_their_mean_size": 32.3}, "B2GP-PLYP-D3(BJ) against ωB97M-V": {"on_each_member's_sign": {"agree": 3, "disagree": 0}, "on_each_pair's_order": {"agree": 3, "disagree": 0}, "mean_difference": -0.05, "mean_absolute_difference_as_percent_of_the_mean_size": 1.2, "mean_absolute_difference_in_changes_between_members_as_percent_of_their_mean_size": 8.2}, "CCSD(T) against ωB97M-V": {"on_each_member's_sign": {"agree": 3, "disagree": 0}, "on_each_pair's_order": {"agree": 3, "disagree": 0}, "mean_difference": 0.12, "mean_absolute_difference_as_percent_of_the_mean_size": 1.4, "mean_absolute_difference_in_changes_between_members_as_percent_of_their_mean_size": 7.9}}}, {"quantity": "the adiabatic ionisation energy, in eV", "methods_and_checks": ["Single points in PySCF, in a triple-zeta basis with diffuse functions (quadruple zeta for CCSD(T)), on ωB97X-D3(BJ) structures, with a shared spin–orbit shift and, unless the value is vertical, zero-point energy. A member may never have been made. Each ion has the lowest form that any start reached. Other isomers weren't searched for, and may lie lower. The check that follows covers only the members that are marked as within it. On 34 measured adiabatic ionisation energies of main-group molecules (mostly small hydrides, halides and alkyls, and none of Ga, In, Sn or Zn), ωB97M-V is off by a mean of 0.16 eV (1.6%), which passes the limit of 3% that was set beforehand, as do its trends."], "members": [{"member": "Si(OMe)2", "ωB97M-V": 8.6, "PBE0-D3(BJ)": 8.42, "r²SCAN-D4": 8.27, "B2GP-PLYP-D3(BJ)": 8.43, "CCSD(T)": 8.6}, {"member": "SiMe(OMe)2", "ωB97M-V": 5.8, "PBE0-D3(BJ)": 6.01, "r²SCAN-D4": 6.05, "B2GP-PLYP-D3(BJ)": 5.85, "CCSD(T)": 5.92}, {"member": "SiMe2(OMe)2", "ωB97M-V": 9.27, "PBE0-D3(BJ)": 9.08, "r²SCAN-D4": 8.91, "B2GP-PLYP-D3(BJ)": 9.21, "CCSD(T)": 9.35}], "agreement": {"margin": 0.05, "all methods": {"on_each_member's_sign": {"agree": 3, "disagree": 0}, "on_each_pair's_order": {"agree": 3, "disagree": 0}}, "PBE0-D3(BJ) against ωB97M-V": {"on_each_member's_sign": {"agree": 3, "disagree": 0}, "on_each_pair's_order": {"agree": 3, "disagree": 0}, "mean_difference": -0.0533, "mean_absolute_difference_as_percent_of_the_mean_size": 2.5, "mean_absolute_difference_in_changes_between_members_as_percent_of_their_mean_size": 11.5}, "r²SCAN-D4 against ωB97M-V": {"on_each_member's_sign": {"agree": 3, "disagree": 0}, "on_each_pair's_order": {"agree": 3, "disagree": 0}, "mean_difference": -0.147, "mean_absolute_difference_as_percent_of_the_mean_size": 4.0, "mean_absolute_difference_in_changes_between_members_as_percent_of_their_mean_size": 17.6}, "B2GP-PLYP-D3(BJ) against ωB97M-V": {"on_each_member's_sign": {"agree": 3, "disagree": 0}, "on_each_pair's_order": {"agree": 3, "disagree": 0}, "mean_difference": -0.06, "mean_absolute_difference_as_percent_of_the_mean_size": 1.2, "mean_absolute_difference_in_changes_between_members_as_percent_of_their_mean_size": 6.3}, "CCSD(T) against ωB97M-V": {"on_each_member's_sign": {"agree": 3, "disagree": 0}, "on_each_pair's_order": {"agree": 3, "disagree": 0}, "mean_difference": 0.0667, "mean_absolute_difference_as_percent_of_the_mean_size": 0.8, "mean_absolute_difference_in_changes_between_members_as_percent_of_their_mean_size": 3.5}}}, {"quantity": "the peak of the total cross section for ionisation by electrons, in Å²", "methods_and_checks": ["The binary-encounter-Bethe (BEB) model, on PySCF's Hartree–Fock orbitals with its threshold moved to DFT's ionisation energy, or on G₀W₀'s levels from ωB97X-D3(BJ). Both have core potentials beyond Ne. On 13 measured peak cross sections of main-group molecules (etchants, CO2 and halides of Si, Ga, Ge and Sn), BEB on Hartree–Fock's levels is off by a mean of 1.54 Å² (20.6%), and it misses the limits that were set beforehand (20% in values, 50% in their differences, and 85% of those with the right sign). On those 13, BEB on G₀W₀'s levels is off by 22.7%, and misses the limits too. On 7 more (alcohols, oxides of nitrogen and C2H2), which are too few to judge, the two are off by 12.5% and 20.6%, or 16.1% and 19.5% with a rough value for SiMe4."], "members": [{"member": "Si(OMe)2", "BEB on Hartree–Fock's levels": 11.3, "BEB on G₀W₀'s levels": 12.7}, {"member": "SiMe(OMe)2", "BEB on Hartree–Fock's levels": 14.2, "BEB on G₀W₀'s levels": 15.9}, {"member": "SiMe2(OMe)2", "BEB on Hartree–Fock's levels": 16.8, "BEB on G₀W₀'s levels": 18.8}], "agreement": {"BEB on G₀W₀'s levels against BEB on Hartree–Fock's levels": {"on_each_member's_sign": {"agree": 3, "disagree": 0}, "on_each_pair's_order": {"agree": 3, "disagree": 0}, "mean_difference": 1.7, "mean_absolute_difference_as_percent_of_the_mean_size": 12.1, "mean_absolute_difference_in_changes_between_members_as_percent_of_their_mean_size": 10.9}}}, {"quantity": "the mean static electronic polarisability, in Å³", "methods_and_checks": ["ωB97M-V without its VV10 term, in PySCF, with all electrons in x2c-TZVPPall and diffuse functions. The polarisability is the electronic part alone, from the dipole in small static fields. The check that follows covers only the members that are marked as within it. On 16 measured polarisabilities (of hydrides, halides, three metallocenes and OsO4), ωB97M-V is off by a mean of 0.31 Å³ (3.6%), which passes the limit of 6% that was set beforehand, as do its trends."], "members": [{"member": "Si(OMe)2", "ωB97M-V": 9.55}, {"member": "SiMe(OMe)2", "ωB97M-V": 11.7}, {"member": "SiMe2(OMe)2", "ωB97M-V": 12.3}]}]}